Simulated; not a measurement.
{"material": "amorphous Ta₅₆Nb₃₀Ge₁₄ oxide", "nominal_atomic_percent": {"Ge": 4.08, "Nb": 8.75, "O": 70.85, "Ta": 16.33}, "how_its_cells_were_made": "The learned potential PET-MAD-S 1.6 cooled 6 melts of about 101 atoms (starting temperature 4100 to 4500 K) at 90 to 98 K/ps, with its pressure corrected to DFT's, to 45% of their starting temperature, and then to 300 K in a few ps. VASP, in r²SCAN+rVV10 without spin, then relaxed each glass's atoms and volume at 0 K. Springs kept the hot anions from pairing. So fast a quench leaves more disorder than a real glass has, and the composition may really crystallise or unmix.", "cell": "Number 2 of 6. One cell's values scatter about the glass's.", "atoms_in_the_cell": {"Ge": 4, "Nb": 9, "O": 73, "Ta": 17}, "structure": {"method": "A learned potential's quench, last relaxed in r²SCAN+rVV10 by our DFT code.", "cubic_cell_side_angstrom": 11.171, "positions_angstrom": {"Ge": [[4.36, 4.51, 7.1], [2.13, 9.2, 1.62], [5.31, 2.09, 4.26], [9.49, 7.01, 3.32]], "Nb": [[2.03, 2.67, 1.79], [4.17, 8.17, 8.07], [7.19, 8.53, 9.49], [6.35, 6.47, 6.47], [6.68, 2.94, 0.02], [10.72, 1.37, 5.67], [7.38, 2.52, 6.68], [2.4, 2.53, 8.0], [4.35, 8.47, 4.26]], "O": [[4.02, 1.64, 8.34], [10.33, 2.55, 9.78], [0.75, 9.57, 6.47], [9.63, 10.85, 5.14], [0.59, 9.97, 1.52], [7.98, 7.87, 3.35], [4.68, 0.82, 3.26], [9.18, 9.87, 2.21], [2.4, 8.22, 3.09], [3.37, 10.08, 4.71], [10.63, 0.53, 7.4], [0.17, 3.06, 6.86], [6.76, 0.97, 7.38], [4.09, 6.62, 3.36], [3.91, 8.06, 6.2], [5.09, 3.64, 3.51], [9.14, 2.24, 5.69], [6.25, 4.61, 10.6], [2.33, 8.41, 0.1], [3.76, 4.06, 8.82], [2.81, 6.92, 8.91], [8.36, 2.69, 0.94], [8.22, 9.08, 0.15], [9.37, 6.43, 1.65], [1.9, 1.05, 6.51], [10.84, 8.11, 3.6], [1.15, 6.14, 10.47], [9.76, 8.17, 5.87], [3.99, 5.93, 0.02], [5.71, 9.33, 3.43], [0.19, 9.87, 9.61], [9.95, 5.39, 9.66], [2.38, 9.29, 8.52], [4.72, 0.13, 10.57], [1.39, 5.67, 4.78], [2.33, 3.75, 0.15], [6.54, 10.89, 1.55], [2.6, 4.44, 2.59], [9.86, 0.36, 0.04], [2.87, 3.7, 6.51], [10.54, 5.37, 6.96], [8.81, 8.43, 8.54], [9.88, 5.52, 4.25], [10.75, 7.97, 11.0], [7.45, 6.82, 10.4], [1.53, 1.12, 9.02], [6.31, 8.1, 7.54], [4.27, 1.64, 5.61], [3.59, 10.12, 1.77], [0.16, 7.46, 8.27], [0.82, 0.06, 4.44], [0.1, 2.93, 4.39], [5.95, 7.38, 4.84], [5.26, 7.96, 9.78], [4.66, 10.08, 7.98], [3.0, 1.37, 1.05], [8.7, 3.39, 7.87], [4.74, 5.36, 5.56], [5.4, 2.27, 1.12], [6.07, 8.07, 1.15], [10.69, 4.12, 0.71], [6.26, 5.61, 1.92], [7.18, 5.24, 4.85], [0.32, 1.87, 1.66], [1.28, 3.97, 8.9], [6.92, 2.14, 4.83], [0.81, 6.3, 1.83], [4.96, 6.09, 7.84], [5.98, 3.71, 7.1], [2.41, 2.02, 3.56], [6.88, 10.34, 9.44], [8.06, 6.15, 7.21], [6.59, 1.89, 9.75]], "Ta": [[2.81, 0.69, 4.81], [5.73, 5.39, 3.75], [10.4, 3.94, 8.48], [4.75, 0.37, 1.29], [9.68, 7.19, 7.4], [10.92, 9.59, 4.89], [0.94, 10.73, 8.13], [2.72, 5.07, 10.09], [5.44, 0.38, 8.82], [10.07, 9.74, 0.56], [10.61, 5.95, 0.32], [2.14, 6.13, 3.09], [7.3, 9.2, 2.04], [10.1, 2.24, 0.42], [11.12, 4.55, 5.27], [1.28, 8.06, 9.69], [5.86, 6.42, 0.19]]}}, "density": {"method": "The volume that VASP's r²SCAN+rVV10 gave after the learned potential's quench.", "known_error": "It was 4% from the measured density (root mean square) in 45 oxide glasses and dense films.", "g_per_cm3": 6.4}, "thermal_conductivity": {"method": "Calculated by the harmonic theory of Allen and Feldman, in r²SCAN+rVV10 without spin, by our plane-wave PAW DFT code. That relaxed the cell's atoms again at its volume, to 0.003 eV/Å, and found its force constants by perturbation theory, at 500 eV and Γ. They were interpolated to 4×4×4 wavevectors, with the long-ranged forces of the Born charges. A mode's diffusivity sums its couplings to the others by the heat flux, and we gave that sum's delta function a Gaussian's standard deviation of 1.1 meV, which is four spacings of the lower half of the modes. The modes have Bose–Einstein statistics, and the structure is frozen at every temperature. Anharmonicity, the long free paths of sound waves, any electrons' heat and a film's interfaces are left out.", "known_error": "It usually reads low, and it failed its check on films. For about 55 bulk oxide glasses at room temperature, it gave a median 0.8 of the measured value, and 0.65 to 1.1 for eight in ten. About a quarter of those were measured as diffusivities, which we multiplied by our own heat capacities. For 19 oxide and nitride films the median was 0.8 too, but that range was 0.5 to 1.6, and it predicted the changes between one laboratory's films no better than assuming none. In–Zn and In–Ga–Zn oxides read 0.45 to 0.75, and no oxide of Hf or Zr could be checked. Other temperatures are nearly unchecked, and the cold values can be much lower still, as Si₃N₄'s was at 100 K.", "cautions": ["Some of these results are doubtful; see the notes after them."], "at_300_k_w_per_m_k": 0.749, "along_x_y_and_z_at_300_k_w_per_m_k": [0.729, 0.82, 0.697], "by_temperature_w_per_m_k": {"100 K": 0.393, "150 K": 0.532, "200 K": 0.628, "250 K": 0.698, "300 K": 0.749, "400 K": 0.816, "500 K": 0.855, "600 K": 0.879}, "notes_on_the_results": {"cautions": ["In this cell, some interpolated modes away from Γ are imaginary, and are left out."]}}, "dielectric_response": {"method": "Perturbation theory in r²SCAN+rVV10 by our DFT code, on a shifted 2×2×2 mesh, with the ions' part from the harmonic modes at Γ. One soft mode can dominate that part in a cell.", "known_error": "These weren't themselves checked against measurements. In 356 oxide cells both constants were a median 2% above those of a method in VASP, whose static constant erred by about 25% against measured oxides. That one was 1.6 to 1.8 times too high for five of nine films with much La or Zr, and only 0.4 to 0.6 of the four highest measured constants, those of Nb₂O₅, SrTa₂O₆, LaLuO₃ and a bismuth borate.", "electronic_dielectric_constant": 4.46, "static_dielectric_constant": 24.9, "mean_born_charges_e": {"Ge": 4.13, "Nb": 6.04, "O": -2.47, "Ta": 6.46}}, "run_times": ["r²SCAN+rVV10 relaxation, perturbation theory with a field and Allen–Feldman sums in our DFT code (103 atoms): 659 s on 16 vCPUs (AMD EPYC)."]}